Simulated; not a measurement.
{"step": "H2O* + O* → 2 OH*", "face": "W(110)", "about": "Part of a network of reactions for the thermal atomic layer deposition of W on itself. The slab was cut from the crystal at rev-vdW-DF2's lattice (a = 3.172 Å), and is 6.7 Å thick, with its lowest 50% of atoms held. In rev-vdW-DF2's tests of this slab with Cl, CO and an adatom, a finer k-mesh than the energies' moved an energy of adsorption by up to 0.04 eV (2.1%), a wider cell (where the site was the same) by 0.010 eV (0.5%), and more held layers by 0.02 eV (0.8%), where the percentages are of those energies' mean size.", "method": "Plane-wave PAW DFT in our DFT code. rev-vdW-DF2 made the structures and vibrations, from starts that learned potentials proposed, and r²SCAN+rVV10, optB88-vdW and RPBE are single points on those structures. optB88-vdW is close kin to rev-vdW-DF2, so their agreement shows little, and RPBE has no dispersion, so it binds large fragments too weakly. A star marks what is adsorbed. Each fragment is alone in its cell on a clean face, where a film that grows is crowded and rough. Energies are electronic, with no zero-point energy unless they say so. The slab is W64, with its lowest 32 atoms held, in a cell of 1.14 nm² by 22.5 Å, with a dipole correction. Its k-mesh is 3×3 for structures and 3×3 for energies, which are extrapolated from a Gaussian smearing of 0.2 eV. Each energy had a search for lower electronic states. rev-vdW-DF2's also tested for a magnet, and the other methods have spin only where it found one. Wavenumbers are with the slab held still, so by the reduced mass the stretch of a bond to one of its atoms is too low, by up to about half where that atom is much the lighter. Reactants and products are each at their lowest found, and apart, from runs that aren't among those timed here. Atoms count as bonded within 1.22 times the sum of their covalent radii plus 0.1 Å, and hollows of different stacking aren't told apart.", "search": "The learned potential PET-MAD began 18 scans and 40 guesses with the bonds half made, and refined the lowest, which it also tried at 24 other places. Another learned potential climbed from 32 copies of the lowest tops. DFT tried 3 of the lowest paths, and a lower one may exist. Moves between sites and conformers are taken to be faster than the step. One calculator jumped between all these structures, which is the likely cause of any warning on its trajectory's energy.", "known_errors": ["Against 15 barriers of small molecules on Ru, Rh, Ir and NiAl, derived from measurements (three are those of functionals that match molecular beams, one of them RPBE), the mean absolute error was 0.41 eV (46% of the mean size) in rev-vdW-DF2, 0.50 (55%) in r²SCAN+rVV10, 0.35 (39%) in optB88-vdW and 0.16 (18%) in RPBE. On average rev-vdW-DF2 put the 7 from the gas 0.56 eV (77%) too low, the 5 splittings on the surface 0.29 eV (31%) too low and the 3 recombinations 0.28 eV (22%) too high. In rev-vdW-DF2, 29 differences between them of over 0.2 eV (0.87 on average) were 58% off, and 86% had the right sign. So rev-vdW-DF2 missed our pass mark (0.2 eV and 25%, with differences under 50% off and 85% right in sign). RPBE met it. Trends between faces are barely tested. No measured case had a halogen, a precursor or a large ligand, or was on Mo or a silicide.", "A random 162 steps were searched again on PET-MAD alone, about three times as hard and from another seed. In rev-vdW-DF2 its top was over 0.1 eV lower (about 14% of a typical barrier) in 24, and that much higher in 11. Only 10 of the lower ones were converged saddles that lead to the products, and those were at most 0.5 eV lower.", "As a test of the program alone, VASP made r²SCAN+rVV10 single points on the same structures for 1099 steps of smaller fragments without spin. Its barriers differed from our DFT code's by a mean 0.004 eV (0.6% of their mean size), and by at most 0.03."], "outcome": "The top is a saddle that was converged on DFT's forces, with a negative curvature along its mode. DFT relaxations from its two sides gave the structures before and after it. Those could stop at 0.05 eV/Å, so either may be a shelf and no true minimum.", "top_above_the_reactants_eV": {"rev-vdW-DF2": 0.37, "r²SCAN+rVV10": 0.33, "optB88-vdW": 0.39, "RPBE": 0.57, "range": "0.24 eV, 58% of their mean size (0.06 eV without RPBE)"}, "reaction_energy_eV": {"rev-vdW-DF2": -0.03, "r²SCAN+rVV10": -0.12, "optB88-vdW": -0.03, "RPBE": 0.22, "range": "0.34 eV, of values near zero (0.09 eV without RPBE)", "signs": "differ, but only by RPBE's"}, "rates": {"about": "By transition-state theory, at kT/h over the highest in free energy of the top and the two sides, with no tunnelling, diffusion or count of equivalent paths. Where two fragments meet, a constant is per site, and is to be multiplied by both coverages. The adsorbate's atoms vibrate harmonically on a rigid slab, with imaginary modes and those under 50 cm⁻¹ raised to that, which understates the entropy of what is loosely bound.", "°C": [200, 300, 400], "forward": {"rev-vdW-DF2_zero_point_change_to_the_top_eV": -0.1, "rev-vdW-DF2_prefactor_over_the_top_at_300_°C_per_s": "8.4e+11", "log10_rate_constant_per_s": {"rev-vdW-DF2": [9.1, 9.6, 9.9], "r²SCAN+rVV10": [9.4, 9.9, 10.2], "optB88-vdW": [8.8, 9.4, 9.7], "RPBE": [6.9, 7.8, 8.4], "range": [2.5, 2.1, 1.8], "range_without_RPBE": [0.6, 0.5, 0.5]}}, "backward": {"rev-vdW-DF2_zero_point_change_to_the_top_eV": -0.1, "rev-vdW-DF2_prefactor_over_the_top_at_300_°C_per_s": "7.0e+12", "log10_rate_constant_per_s": {"rev-vdW-DF2": [9.6, 10.2, 10.6], "r²SCAN+rVV10": [9.1, 9.7, 10.2], "optB88-vdW": [9.3, 10.0, 10.4], "RPBE": [10.1, 10.6, 10.9], "range": [1.0, 0.9, 0.7], "range_without_RPBE": [0.5, 0.5, 0.4]}}}, "in_rev-vdW-DF2": {"apart": {"H2O*": "O to 1 W", "O*": "O to 3 W", "OH*": "O to 3 W"}, "along_the_path": {"before": {"eV_against_the_top_on_the_structures_mesh": -0.5, "parting_O1–H2_Å": 0.99, "forming_H2–O4_Å": 1.92, "bonded": "O to 1 W; O to 3 W"}, "top": {"eV_against_the_top_on_the_structures_mesh": 0.0, "parting_O1–H2_Å": 1.19, "forming_H2–O4_Å": 1.23, "bonded": "O to 2 W; O to 3 W"}, "after": {"eV_against_the_top_on_the_structures_mesh": -0.37, "parting_O1–H2_Å": 1.8, "forming_H2–O4_Å": 0.99, "bonded": "O to 2 W (×2)"}}, "at_the_top": {"bonds_to_the_slab_Å": {"O1–W(s)": [2.23, 2.37], "O4–W(s)": [2.07, 2.1, 2.32]}, "own_bonds_Å": {"O1–H2": 1.19, "O1–H3": 0.97, "H2–O4": 1.23}, "bader_charge_e": -1.19, "bader_charges_e": {"O1": -1.21, "H2": 0.63, "H3": 0.59, "O4": -1.19}, "work_function_eV": {"clean": 5.02, "with_it": 4.56}, "d_band_centre_of_the_bonded_atoms_when_clean_eV": 0.0, "largest_move_of_a_slab_atom_Å": 0.13, "wavenumbers_cm-1": "908i 151 183 309 374 422 477 693 780 1181 1592 3638", "structure_Å": "O1 0.00 0.00 1.89; H2 -0.57 1.04 2.00; H3 0.00 -0.71 2.56; O4 -1.10 1.93 1.35; W(s) -1.53 0.04 0.07; W(s) 1.30 -0.02 0.08; W(s) -2.49 2.71 0.02; W(s) 0.34 2.69 0.02"}}, "notes_on_the_results": {"doubts": ["The minimum just before the top, with the reactants side by side, lies 0.13 eV below them apart, so the barrier from there is that much higher."]}, "run_times": ["a search for a fragment's poses with the learned potential PET-MAD (67 atoms): 95 s on 16 vCPUs (AMD EPYC).", "a search for a step's saddles with the learned potential PET-MAD (68 atoms): 540 s on 16 vCPUs (AMD EPYC).", "rev-vdW-DF2 search for a saddle and its ends in our DFT code, with the learned potential PET-MAD choosing the steps (68 atoms): 1,815 s on 16 vCPUs (Intel Xeon).", "rev-vdW-DF2 relaxation of a slab in our DFT code (64 atoms): 78 s on 16 vCPUs (Intel Xeon).", "rev-vdW-DF2 single point on a slab in our DFT code, with a search for lower electronic states, 3 runs (64 to 68 atoms): 35 to 337 s each on 16 vCPUs (AMD EPYC).", "r²SCAN+rVV10 single point on a slab in our DFT code, with a search for lower electronic states, 2 runs (64 to 68 atoms): 196 to 428 s each on 16 vCPUs (Intel Xeon).", "optB88-vdW single point on a slab in our DFT code, with a search for lower electronic states, 2 runs (64 to 68 atoms): 65 to 75 s each on 16 vCPUs (AMD EPYC).", "RPBE single point on a slab in our DFT code, with a search for lower electronic states, 2 runs (64 to 68 atoms): 36 to 78 s each on 16 vCPUs (AMD EPYC, Intel Xeon).", "searches for saddles and their ends with a learned potential, and not DFT (68 atoms): 10 s on one shared H100.", "rev-vdW-DF2 force constants of an adsorbate by finite differences in our DFT code (68 atoms): 819 s on 16 vCPUs (Intel Xeon)."]}